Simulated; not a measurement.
{"formula": "PbBi6PtI12", "space_group": "R-3", "property": "band gap", "method": {"name": "HSE06, without phonons or spin–orbit coupling, but for the values that name the coupling", "program": "dft", "known_error": "In our tests on nine compounds of Pd, Pt or Ir without moments, none an oxide, fluoride or chloride, HSE06 missed the measured gap by 0.3 eV on average, either way."}, "notes": ["The change that spin–orbit coupling makes to the gap is from HSE06 made self-consistent with it.", "In our tests on five halides of Tl or Pb, HSE06's gap with the coupling was 0.4 to 1.0 eV narrower than the measured one.", "Coordinates of k are in the reciprocal axes of the conventional cell.", "The remaining notes are on the crystal's structure and ground state.", "The ground state's band edges weren't searched for again with spin–orbit coupling, so its gap with that may be too wide. The ground state's two gaps alone don't show whether spin–orbit coupling has inverted the bands."], "values": {"band_gap_eV": 1.71, "gap_type": "indirect", "valence_top_at": "zone-boundary point k = (0, 1, 0.5)", "conduction_bottom_at": "zone-boundary point k = (0.5, 0.5, 0)", "least_direct_gap_eV": 1.84, "least_direct_gap_at": "zone-boundary point k = (0, 1, 0.5)", "band_gap_with_spin_orbit_eV": 1.02, "least_direct_gap_with_spin_orbit_eV": 1.13}, "structure": {"cell": {"a": 15.948, "c": 11.006}, "sites": [["Pb", "3a", 0, 0, 0], ["Bi", "18f", 0.0544, 0.1603, 0.3595], ["Pt", "3b", 0, 0, 0.5], ["I", "18f", 0.0318, 0.6028, 0.1725], ["I", "18f", 0.0616, 0.1866, 0.8299]], "relaxed_in": "r²SCAN+rVV10", "starting_structure": "a calculated one from the Open Quantum Materials Database"}, "ground_state": {"method": "r²SCAN+rVV10", "program": "dft", "energy_above_hull_meV_per_atom": 0, "band_gap_eV": 1.4, "band_gap_with_spin_orbit_eV": 0.73, "magnetic_order": "none"}, "run_times": {"this_property": ["HSE06 single point with band energies (20 atoms, 3×3×3 k-mesh, bands at 3 k-points): 66 s on 32 vCPUs (AMD EPYC).", "HSE06 single point (20 atoms, 2×2×2 k-mesh): 20 s on 32 vCPUs (AMD EPYC).", "HSE06+SOC single point with band energies (20 atoms, 3×3×3 k-mesh, bands at 3 k-points): 9.8 min on 32 vCPUs (AMD EPYC).", "Together these used 6.0 vCPU-hours."]}}